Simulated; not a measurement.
{"formula": "Fe2SiO4", "space_group": "Pnma", "property": "the elastic constants, and the bulk, shear and Young's moduli, in a hybrid", "method": {"name": "small strains in a hybrid, starting from the crystal as relaxed in r²SCANh", "program": "dft", "run_in": "r²SCANh", "as_run": ["The DFT code strained the relaxed crystal in r²SCANh. Its stresses aren't corrected for its coarse k-mesh, since we make no such correction for a magnetic insulator."], "in_general": "The crystal is strained slightly along each independent direction, in the hybrid that relaxed it and its own magnetic order. Each cell's atoms are relaxed on a coarse k-mesh, and r²SCAN's change of stress on a fine one corrects for that, except in a magnetic or correlated insulator, or where a strain nearly closes r²SCAN's gap. The moduli are Hill's means at 0 K. The DFT code relaxes the crystal and each strained cell's atoms, and gives the stresses. Our own scripts combine them and fit the constants."}, "notes": ["The DFT code strained the relaxed crystal in r²SCANh. Its stresses aren't corrected for its coarse k-mesh, since we make no such correction for a magnetic insulator."], "values": {"bulk_modulus_in_GPa": 144, "shear_modulus_in_GPa": 50, "Young's_modulus_in_GPa": 133}, "structure": {"cell": {"a": 10.422, "b": 6.058, "c": 4.81}, "sites": [["Fe", "4a", 0, 0, 0], ["Fe", "4c", 0.2197, 0.25, 0.4847], ["Si", "4c", 0.4023, 0.25, 0.9317], ["O", "4c", 0.0466, 0.25, 0.7084], ["O", "4c", 0.4094, 0.25, 0.269], ["O", "8d", 0.1665, 0.5354, 0.2915]], "relaxed_in": "r²SCANh", "starting_structure": "a measured one from the Crystallography Open Database"}, "notes_on_the_results": {"notes": ["Elastic constants in GPa (atoms relaxed under strains of about 1%, x along a and y in the plane of a and b): C₁₁ = 175, C₁₂ = 102, C₁₃ = 102, C₂₂ = 259, C₂₃ = 105, C₃₃ = 277, C₄₄ = 47.7, C₅₅ = 59.6, C₆₆ = 25.3.", "A polycrystal, by Hill's mean: bulk modulus 144 GPa, shear modulus 49.5 GPa, Young's modulus 133 GPa, Poisson's ratio 0.35."]}, "run_times": {"this_calculation": ["r²SCANh relaxation in a fixed cell for the elastic constants, 7 runs (28 atoms, 32 k-points, spin-polarised): from 27 min (5 steps) to 80 min (9 steps) on 16 vCPUs, summing to 6.4 h."]}}